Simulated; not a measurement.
{"material": "P3₁21 GeO₂(10-10) on Im-3m Ta(110)", "what": "A dielectric film's permittivity, and the inverse capacitance of its ideal interface, calculated in r²SCAN+rVV10", "check_against_measurements": "The interface capacitance from this method failed its check against measurements, so it is only an ideal, abrupt interface's and shouldn't be taken for a real device's. On six measured capacitors it did worse than guessing, being about 60 m²/F too low for two of amorphous Al₂O₃, for which sapphire stood in, and from 7 too low to 9 too high for the others. The permittivities were far better than guessing, but also missed the bars that were set beforehand: the static one through a few crystals with soft modes, and the electronic one narrowly.", "cell": {"method": "Both lattices are from r²SCAN+rVV10 in VASP, and the electrode is strained to fit the film. This is the pair's smallest fit, whose faces needn't be those that would grow. The learned potential PET-MAD, with D3's dispersion, relaxed 32 placings and chose the endings and how the two lie. r²SCAN+rVV10 in our DFT code then relaxed the stack to 0.01 eV/Å, within any symmetry that it nearly had, and with the electrode's last 3 Å held where that potential left it. The DFT runs have no spin. It wasn't searched for unstable modes, and nothing tests whether the two would react.", "film": {"bulk_lattice_lengths_A": [4.927, 4.927, 5.651], "atoms": 135, "thickness_between_outer_atoms_A": 20.1, "plane_at_the_interface_before_relaxing": "6 O"}, "electrode": {"bulk_lattice_lengths_A": [3.294, 3.294, 3.294], "atoms": 55, "thickness_between_outer_atoms_A": 9.4, "plane_at_the_interface_before_relaxing": "11 Ta", "strain_in_the_plane": "+3.5% and −4.3%"}, "shortest_distance_across": "2.14 Å, from the electrode's Ta to the film's O"}, "definitions": "The permittivity is along the film's normal. For a film of thickness t, 1/C per area is t/(ε ε₀) plus this one interface's inverse capacitance, and a capacitor's other interface adds its own. t counts from where the film would begin if all its atoms had the density of its middle, and each Å by which that plane is moved into the film adds 11.29/ε m²/F. A negative value only means that the film acts thinner than t. The added oxide thickness is the same quantity in Å of SiO₂. The electrode's imperfect screening is included. A small part of that, the Fermi level's rise within its bands, was worked out from its levels outside the program. Here t counts from 1.07 Å above the electrode's highest atom. Our DFT code's own output counts t from the input's dielectric_boundary, midway between the two sides, and lacks that small part, so it prints another value.", "with_relaxed_ions": {"method": "r²SCAN+rVV10, on 5×2 k-points with 0.15 eV of Gaussian smearing. A charged sheet over the film draws in 3×10¹² holes per cm², and the values come from a straight line through the potential's change in the film. The ions relax in its field, at 0 K, with the film free along its normal and in shear but clamped in its plane. Constant forces cancel those that the first relaxation left. Electrons were tried first, with frozen ions, and gave no value.", "program": "Our DFT code (PAW, 500 eV)", "known_error": "The permittivity was a median of 4% from measurements at room temperature, on 39 crystals, but four of the five measured above 30 came out 18 to 110% too high. The inverse capacitance failed its check, and in trials on about 40 stacks a thicker film, a tighter relaxation or an electrode's finer k-mesh moved it by up to 0.8 m²/F, but for one that then fell into another structure.", "errors_from_the_lines_bend_and_any_leak_alone": {"permittivity": 0.06, "inverse_capacitance_m2_per_F": 0.2}, "static_permittivity": 6.49, "inverse_interface_capacitance_m2_per_F": -1.8, "added_oxide_thickness_A": -0.6}, "with_frozen_ions": {"method": "r²SCAN+rVV10, on 5×2 k-points with 0.15 eV of Gaussian smearing. A charged sheet over the film draws in 3×10¹² holes per cm², and the values come from a straight line through the potential's change in the film. The ions are frozen. Electrons were tried first, with frozen ions, and gave no value.", "program": "Our DFT code (PAW, 500 eV)", "known_error": "The permittivity was 5% too high on average, against 36 measured crystals. This inverse capacitance wasn't compared with measurements. A k-mesh twice as fine moved it by up to 0.3 m²/F on ten electrodes. VASP repeated it within 0.5 on five of the six stacks that had a value in both codes.", "warnings": ["Some of these results are doubtful; see the notes after them."], "errors_from_the_lines_bend_and_any_leak_alone": {"permittivity": 0.05, "inverse_capacitance_m2_per_F": 0.7}, "electronic_permittivity": 3.04, "inverse_interface_capacitance_m2_per_F": -5.1, "added_oxide_thickness_A": -1.7, "notes_on_the_results": {"warnings": ["The gate stack's results may be inaccurate because the permittivity varies by 1.7% near the middle of the film. Use a thicker film of one material."]}}, "bulk_crystal": {"method": "The dielectric response of the film's bulk crystal in r²SCAN+rVV10, along the film's normal, at 0 K and in a fixed cell", "program": "our DFT code", "known_error": "Against measurements, the electronic value was 5% too high on average (41 crystals). The static one was a median of 5% off (43), but up to 60% too high where a mode is soft, and over three times too high in rutile.", "pressure_at_this_lattice_GPa": -0.1, "static_permittivity": 6.02, "electronic_permittivity": 2.99}, "structure": {"about": "As relaxed above. The first 135 atoms are the film's.", "cell_in_the_plane_A": [[0.0, 5.651], [-14.782, 0.0]], "symbols": "O Ge O O O Ge Ge O O O Ge O O O Ge Ge O O O Ge O O O Ge Ge O O O Ge O O O Ge Ge O O O Ge O O O Ge Ge O O O Ge O O O Ge Ge O O O Ge O O O Ge Ge O O O Ge O O O Ge Ge O O O Ge O O O Ge Ge O O O Ge O O O Ge Ge O O O Ge O O O Ge Ge O O O Ge O O O Ge Ge O O O Ge O O O Ge Ge O O O Ge O O O Ge Ge O O O Ge O O O Ge Ge O O Ta Ta Ta Ta Ta Ta Ta Ta Ta Ta Ta Ta Ta Ta Ta Ta Ta Ta Ta Ta Ta Ta Ta Ta Ta Ta Ta Ta Ta Ta Ta Ta Ta Ta Ta Ta Ta Ta Ta Ta Ta Ta Ta Ta Ta Ta Ta Ta Ta Ta Ta Ta Ta Ta Ta", "positions_A": "-6.90 0.31 36.74; -11.14 1.67 35.86; -6.38 3.14 36.76; -9.49 1.23 35.49; -8.65 4.19 35.36; -7.00 4.47 35.82; -9.46 5.44 34.45; -6.16 4.83 34.29; -6.92 2.06 34.31; -8.79 0.30 32.94; -7.71 1.69 32.82; -8.59 3.16 32.47; -6.58 1.25 31.57; -5.91 4.14 31.11; -9.18 3.66 30.91; -6.73 -0.11 30.46; -8.36 5.02 30.17; -9.00 2.24 29.91; -6.12 0.41 28.91; -10.02 1.77 28.57; -6.04 3.19 28.18; -8.98 1.27 27.27; -8.35 4.14 26.89; -6.70 3.66 26.64; -9.17 -0.12 26.22; -5.90 5.05 25.93; -6.50 2.25 25.62; -8.55 0.36 24.67; -7.53 1.74 24.31; -8.52 3.13 23.94; -6.49 1.22 23.01; -5.89 4.10 22.51; -9.19 3.62 22.41; -6.74 5.52 21.93; -8.41 5.04 21.77; -8.99 2.26 21.32; -6.20 0.39 20.36; -9.99 1.66 20.01; -5.79 3.03 19.40; -9.00 1.27 18.65; -8.29 4.22 18.60; -6.77 3.59 18.09; -9.12 -0.16 17.53; -5.78 4.79 17.13; -6.70 2.41 16.70; -1.99 0.31 36.74; -6.21 1.66 35.86; -1.47 3.14 36.76; -4.56 1.22 35.48; -3.73 4.18 35.35; -2.08 4.47 35.82; -4.53 5.43 34.45; -1.23 4.83 34.30; -1.99 2.06 34.30; -3.86 0.29 32.93; -2.79 1.69 32.82; -3.68 3.15 32.45; -1.66 1.25 31.56; -0.99 4.15 31.12; -4.26 3.65 30.89; -1.81 -0.11 30.46; -3.44 5.01 30.16; -4.07 2.23 29.88; -1.19 0.40 28.92; -5.08 1.77 28.54; -1.18 3.17 28.16; -4.05 1.26 27.23; -3.44 4.14 26.81; -1.78 3.65 26.60; -4.25 -0.11 26.16; -0.97 5.04 25.94; -1.60 2.27 25.55; -3.63 0.40 24.60; -2.64 1.79 24.23; -3.62 3.20 23.88; -1.63 1.32 22.89; -0.98 4.21 22.60; -4.23 3.64 22.30; -1.77 -0.08 21.85; -3.41 5.01 21.58; -4.04 2.20 21.34; -1.06 0.42 20.31; -4.99 1.59 20.00; -1.19 3.18 19.59; -3.86 0.79 18.96; -2.97 4.22 17.56; -1.28 4.06 18.09; -3.94 0.20 17.30; -0.60 5.58 17.27; -0.80 3.07 16.63; -11.83 0.32 36.75; -1.30 1.66 35.86; -11.31 3.14 36.76; -14.43 1.23 35.49; -13.58 4.19 35.37; -11.93 4.47 35.83; -14.39 5.44 34.46; -11.09 4.84 34.30; -11.86 2.07 34.32; -13.71 0.29 32.95; -12.65 1.69 32.83; -13.54 3.15 32.47; -11.52 1.26 31.57; -10.83 4.16 31.15; -14.12 3.66 30.90; -11.66 -0.11 30.48; -13.29 5.02 30.19; -13.94 2.25 29.88; -11.04 0.41 28.94; -14.96 1.78 28.55; -10.99 3.18 28.23; -13.93 1.29 27.24; -13.29 4.16 26.92; -11.64 3.67 26.69; -14.10 -0.11 26.21; -10.83 5.06 25.99; -11.45 2.27 25.65; -13.46 0.38 24.66; -12.48 1.79 24.33; -13.50 3.18 24.01; -11.43 1.31 23.02; -10.84 4.12 22.72; -14.10 3.71 22.46; -11.60 5.53 22.03; -13.27 5.09 21.79; -13.95 2.31 21.43; -10.93 0.25 20.48; -14.86 1.86 20.03; -11.19 2.92 19.72; -13.70 1.62 18.76; -13.43 4.48 18.63; -11.87 3.72 18.37; -13.54 0.31 17.53; -10.95 5.10 17.76; -11.91 2.96 16.71; -6.57 0.36 6.00; -5.90 1.91 8.21; -6.56 0.38 10.56; -5.89 1.94 12.93; -6.53 0.50 15.39; -3.89 0.88 6.00; -3.21 2.42 8.21; -3.86 0.89 10.58; -3.18 2.49 12.84; -3.83 0.99 14.95; -5.23 3.45 6.00; -4.55 4.99 8.21; -5.22 3.46 10.57; -4.55 4.99 12.90; -5.30 3.53 15.31; -1.20 1.39 6.00; -0.52 2.93 8.21; -1.17 1.38 10.58; -0.50 2.90 12.99; -1.20 1.33 15.38; -2.54 3.96 6.00; -1.87 5.50 8.21; -2.51 3.97 10.56; -1.84 5.50 12.96; -2.61 3.88 15.33; -13.29 1.91 6.00; -12.62 3.45 8.21; -13.29 1.89 10.62; -12.62 3.43 13.00; -13.23 1.90 15.34; -14.64 4.47 6.00; -13.96 0.36 8.21; -14.62 4.46 10.62; -13.95 0.35 12.98; -14.64 4.48 15.25; -10.61 2.42 6.00; -9.93 3.96 8.21; -10.64 2.40 10.54; -9.95 3.91 12.84; -10.56 2.34 15.18; -11.95 4.99 6.00; -11.27 0.88 8.21; -11.96 4.97 10.60; -11.28 0.82 12.94; -11.87 4.95 15.44; -7.92 2.93 6.00; -7.24 4.47 8.21; -7.91 2.95 10.53; -7.23 4.54 12.90; -7.99 2.95 15.07; -9.26 5.50 6.00; -8.59 1.39 8.21; -9.27 5.50 10.53; -8.59 1.43 12.79; -9.15 5.52 14.96"}, "run_times": ["structure search with the learned potential PET-MAD and D3 (190 atoms): 601 s on 16 vCPUs (AMD EPYC).", "r²SCAN+rVV10 relaxation of the stack in our DFT code (190 atoms): 1,539 s on 32 vCPUs (AMD EPYC).", "r²SCAN+rVV10 gating of the stack with frozen ions in our DFT code, 2 runs (190 atoms): 897 to 989 s each on 32 vCPUs (AMD EPYC).", "r²SCAN+rVV10 gating of the stack with relaxed ions in our DFT code (190 atoms): 5,477 s on 60 vCPUs (Intel Xeon).", "r²SCAN+rVV10 dielectric response of the bulk crystal in our DFT code (9 atoms): 50 s on 16 vCPUs (AMD EPYC)."]}